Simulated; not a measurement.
{"formula": "LaBr2", "space_group": "P6_3/mmc", "property": "dielectric response", "method": {"name": "r²SCAN+rVV10 finite displacements for the vibrations and the Born charges, by forces and Berry phases, and HSE06 perturbation theory for the electronic permittivity, at 0 K, in its magnetic order", "program": "dft", "known_error": "In our tests of this method on magnetic insulators in which HSE06 gave a value, most of them with a U, the electronic permittivity was typically 5% from the measured one (12 crystals, whose mean errors reached 10%), and the static one typically 7% (15, many measured at room temperature, whose mean errors reached 21%), but no tested crystal was made of layers or chains."}, "notes": ["Perturbation theory here doesn't take r²SCAN with spin, so the electronic permittivity is HSE06's, on the same structure.", "The indices and the reflectance, at normal incidence, hold well below the gap and above the vibrations, and the polarisability is by Clausius and Mossotti's relation. A single permittivity is a mean over directions, and the single index and the reflectance follow from the mean electronic permittivity. The principal indices are listed lowest first, and the birefringence is their spread.", "Tensors have x along a and y in the plane of a and b, and a Born tensor is that of the atom at its site's listed position, with a row for each direction of the field.", "The listed frequencies are harmonic, at Γ and transverse, with each degenerate set given once. Stability away from Γ wasn't calculated.", "The remaining notes are on the crystal's structure and ground state.", "r²SCAN+rVV10 can choose the wrong magnetic order, or give one to a crystal that really has none."], "caution": "Some of these results are doubtful; see the notes after them.", "values": {"static_permittivity": 7.91, "electronic_permittivity": 5.94, "ionic_permittivity": 1.96, "refractive_index": 2.44, "principal_refractive_indices": [1.895, 2.669, 2.669], "birefringence": 0.773, "reflectance_below_the_gap": 0.175, "electronic_polarisability_Å3_per_formula_unit": 14.9, "static_permittivity_tensor": [[9.79, 0, 0], [0, 9.79, 0], [0, 0, 4.15]], "electronic_permittivity_tensor": [[7.12, 0, 0], [0, 7.12, 0], [0, 0, 3.59]], "born_charges_e": [{"site": "La", "mean": 2.3, "tensor": [[2.61, 0, 0], [0, 2.61, 0], [0, 0, 1.68]]}, {"site": "Br", "mean": -1.15, "tensor": [[-1.3, 0, 0], [0, -1.3, 0], [0, 0, -0.84]]}], "infrared_active_frequencies_cm-1": [130, 183], "permittivity_that_each_adds": [1.78, 0.19], "other_optical_frequencies_cm-1": [20, 37, 90, 93, 131, 139, 147, 199], "highest_polar_longitudinal_frequency_cm-1": 196}, "structure": {"cell": {"a": 4.094, "c": 13.86}, "sites": [["La", "2b", 0, 0, 0.25], ["Br", "4f", "1/3", "2/3", 0.1109]], "relaxed_in": "r²SCAN+rVV10", "starting_structure": "a measured one from the Crystallography Open Database"}, "ground_state": {"method": "r²SCAN+rVV10", "program": "dft", "energy_above_hull_meV_per_atom": 19, "magnetic_order": "antiferromagnetic", "kind_of_order_is_decided_in_this_method": false}, "notes_on_the_results": {"notes": ["Of the 1.96 that the ions add to the mean permittivity, 1.78 comes from the vibration at 130 cm⁻¹ (kinetic energy 53% La and 47% Br) and 0.19 from that at 183 cm⁻¹ (53% La and 47% Br). The polar vibrations' mean frequency, weighted by what each adds and taken over inverse squares, is 133 cm⁻¹.", "The lowest optical vibration's kinetic energy is 51% Br and 49% La, and the highest one's 50% La and 50% Br.", "The lowest vibration at Γ, at 20 cm⁻¹, is too near zero to tell whether the crystal would distort.", "Where the gap without exact exchange is narrow or closed, as it is here, HSE06's electronic permittivity can be far off.", "The structure's symmetry forbids piezoelectricity.", "For comparison, the crystal was relaxed again and calculated wholly in PBEsol, without dispersion forces. Its volume there is 1.7% larger. Its gap on the k-mesh is then 0.51 eV. That gives a mean electronic permittivity of 6.76 and a static one of 8.40, with the lowest vibration at 10 cm⁻¹. That relaxation, and any run in PBEsol with phonons or Berry phases, count in this record's times, but not in its values.", "The remaining notes are on the crystal's structure and ground state.", "The magnetic order is undecided, since the lowest states are too close to rank with confidence.", "The gap depends on the order: in r²SCAN+rVV10 and on the same k-points, another state, with a net moment of 1.0 μB per formula unit, has a gap that is 0.08 eV narrower.", "At its size, the gap in r²SCAN+rVV10 is typically 20 to 40% too narrow, by our tests, and can be under half the real one."]}, "run_times": {"this_property": ["r²SCAN+rVV10 finite-difference Γ-point phonons with their ground state (6 atoms, 192 k-points, spin-polarised): 64 s on 16 vCPUs (AMD EPYC).", "r²SCAN+rVV10 single point with Berry-phase polarisation, 2 runs (6 atoms, 243 k-points, spin-polarised): 20 to 23 s each on 4 vCPUs (Intel Xeon).", "r²SCAN+rVV10 single point with Berry-phase polarisation, 3 runs (6 atoms, 243 k-points, spin-polarised): 7 to 15 s each on 16 vCPUs (AMD EPYC), summing to 34 s.", "HSE06 single point (6 atoms, 54 k-points, spin-polarised): 24 s on 16 vCPUs (AMD EPYC).", "HSE06 DFPT permittivity and Born charges with their ground state (6 atoms, 54 k-points, further k-points of its own for the field's response, spin-polarised): 3.4 min on 32 vCPUs (Intel Xeon).", "PBEsol single point, 2 runs (6 atoms, spin-polarised): 11 s (72 k-points) and 14 s (400 k-points) on 4 vCPUs (AMD EPYC).", "PBEsol relaxation, 2 runs (6 atoms, spin-polarised): 11 s (243 k-points, 2 steps) and 17 s (147 k-points, 7 steps) on 4 vCPUs (AMD EPYC).", "PBEsol single point with band energies, 3 runs (6 atoms, 243 k-points, spin-polarised): from 11 s (bands at 8 k-points) to 25 s (bands at 80 k-points) on 4 vCPUs (AMD EPYC), summing to 49 s.", "PBEsol DFPT Γ-point phonons, permittivity and Born charges with their ground state (6 atoms, 192 k-points, further k-points of its own for the field's response, spin-polarised): 40 s on 16 vCPUs (AMD EPYC).", "Together these used 2.7 vCPU-hours."]}}